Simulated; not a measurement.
{"formula": "K3MnN3", "space_group": "C2/m", "property": "refractive index and optical absorption", "method": {"name": "r²SCAN by independent particles, moved to HSE06's gap, without excitons, local fields, phonons or spin–orbit coupling", "program": "dft", "known_error": "In our tests on 54 crystals with direct gaps over 1.2 eV, it missed the refractive index measured below the gap by 3% on average, while Abbe numbers were about a quarter too high, and absorption near the edge was often only half the measured."}, "notes": ["The onsets share the error of HSE06's gap. In our tests on eight compounds of Cr, Fe, Co or Ni without moments, HSE06's gap was always wider than the measured one, by 0.5 to 2.3 eV, about as much as it lay above plain r²SCAN's.", "Coordinates of k are in the reciprocal axes of the conventional cell.", "The remaining notes are on the crystal's structure and ground state.", "The gap in r²SCAN is typically 20 to 30% too narrow, by our tests."], "values": {"refractive_index_at_long_wavelengths": 2.19, "electronic_permittivity": 4.81, "refractive_index_at_589_nm": 2.4, "refractive_index_at_589_nm_by_polarisation": {"at 30° from c": 1.95, "along b": 2.39, "at 45° from a": 2.8}, "birefringence_at_long_wavelengths": 0.556, "birefringence_at_589_nm": 0.846, "abbe_number": null, "onset_of_direct_absorption_at_1_per_μm_eV": 2.55, "onset_above_band_gap_eV": 0.2, "onset_of_direct_absorption_at_10_per_μm_eV": 2.78, "direct_absorption_at_589_nm_per_μm": 0, "efficiency_of_an_ideal_solar_cell_0.5_μm_thick_by_direct_absorption_percent": 9.9}, "structure": {"cell": {"a": 7.202, "b": 11.054, "c": 6.415, "beta": 104.59}, "sites": [["K", "4g", 0, 0.1776, 0], ["K", "4h", 0, 0.2723, 0.5], ["K", "4i", 0.381, 0, 0.1534], ["Mn", "4i", 0.1533, 0, 0.6375], ["N", "4i", 0.0933, 0, 0.3415], ["N", "8j", 0.2324, 0.3768, 0.2516]], "relaxed_in": "r²SCAN", "starting_structure": "a guess, made by putting other elements into another crystal's structure, and relaxing or resizing it with learned potentials"}, "ground_state": {"method": "r²SCAN", "program": "dft", "energy_above_hull_meV_per_atom": 0, "magnetic_order": "none"}, "notes_on_the_results": {"notes": ["Every transition is moved up by 1.19 eV, which makes the least direct gap 2.38 eV, as in HSE06. The band gap in HSE06 is 2.36 eV, and without phonons nothing is absorbed between the two.", "The transition across r²SCAN's least direct gap, at the zone-boundary point k = (0, 1, 0), is forbidden or nearly so: its Kane energy 2|p|²/m is under 0.01 eV. The first transition at that point whose mean Kane energy is 1 eV or more lies 2.52 eV higher.", "Some polarisation reaches 1 per μm at 2.53 eV, and at 2.92 eV all of them do, a spread of 0.38 eV. The first polarisation lies at 35° from c and the last along b, 90° apart. In between, the strongest absorption falls back to 0.75 per μm, at 2.72 eV.", "Up to 9 eV, the mean ε₂, smoothed by 0.1 eV, has peaks of 5.6 at 3.1 eV, 5.1 at 4.0 eV, 8.0 at 5.0 eV and 5.8 at 7.0 eV.", "The mean index rises by 0.3088 from 656 to 486 nm, for an Abbe number of 4.6, which doesn't count, since the crystal absorbs at or near those wavelengths.", "Sunlight (AM1.5G) offers 8.1 mA/cm² above the band gap of 2.36 eV, of which a film 500 nm thick on a mirror, with no reflection at its front, absorbs 5.3. With only the radiative loss of a perfect absorber with that gap, a film's efficiency would be 9.9%."]}, "run_times": {"this_property": ["HSE06 single point with band energies (14 atoms, 64 k-points, bands at 1 k-point): 37 s on 16 vCPUs (Intel Xeon).", "r²SCAN single point with independent-particle optics (14 atoms, 80 k-points, 117 bands, k·p interpolation between the k-points): 97 s on 4 vCPUs (Intel Xeon).", "r²SCAN single point with independent-particle optics (14 atoms, 80 k-points, 1 k-point for the optics, 30 empty bands): 34 s on 4 vCPUs (Intel Xeon).", "Together these used 19 vCPU-minutes."]}}